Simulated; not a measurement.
{"formula": "HgCd2S3", "space_group": "Cmc2_1", "property": "piezoelectric response", "method": {"name": "r²SCAN+rVV10, from the Berry phases and stresses of strained cells, the Born charges and the vibrations at Γ, at 0 K, with the response to a field in r²SCAN", "program": "dft", "known_error": "In our tests of r²SCAN on three crystals like wurtzite, d₃₃ was 2 to 20% from the measured one, and a soft crystal's coefficients, or those whose electrons' and atoms' parts largely cancel, can be much further off."}, "notes": ["The coefficients are the independent ones of one domain, in Voigt's notation, with x along a and y in the plane of a and b. e is for a held strain, and d for a free crystal.", "The values leave out spin–orbit coupling.", "The remaining notes are on the crystal's structure and ground state.", "Without spin–orbit coupling, a narrow gap in r²SCAN+rVV10 of a compound of Sb, Te, Hg or Tl can be too wide as well as too narrow."], "values": {"largest_longitudinal_e_C_per_m2": 0.56, "largest_longitudinal_d_pC_per_N": 13.1, "largest_shear_d_pC_per_N": 21.0, "size_of_hydrostatic_d_pC_per_N": 0.9, "largest_longitudinal_g_mV_m_per_N": 109, "largest_thickness_coupling_k2_percent": 3.0, "largest_shear_thickness_coupling_k2_percent": 7.3, "largest_clamped_film_e31f_C_per_m2": 0.63, "largest_harvesting_figure_GPa": 3.5, "e_C_per_m2": {"e15": 0.27, "e24": 0.27, "e31": 0.33, "e32": 0.34, "e33": -0.56}, "d_pC_per_N": {"d15": 21.0, "d24": 20.6, "d31": 6.8, "d32": 7.1, "d33": -13.1}, "elastic_constants_GPa": {"C11": 83.2, "C12": 55.1, "C13": 48.0, "C22": 83.4, "C23": 48.3, "C33": 94.4, "C44": 12.9, "C55": 12.7, "C66": 14.0}}, "structure": {"cell": {"a": 12.447, "b": 7.189, "c": 6.767}, "sites": [["Hg", "4a", 0, 0.1678, 0], ["Cd", "8b", 0.1669, 0.3331, 0.4997], ["S", "4a", 0, 0.1683, 0.6216], ["S", "8b", 0.1679, 0.3351, 0.125]], "relaxed_in": "r²SCAN+rVV10", "starting_structure": "a calculated one from the Alexandria database"}, "ground_state": {"method": "r²SCAN+rVV10", "program": "dft", "energy_above_hull_meV_per_atom": 17, "magnetic_order": "none"}, "notes_on_the_results": {"notes": ["The longitudinal e is largest in size along c, at −0.56 C/m². Of that, +0.77 comes from the electrons with the atoms held, and −1.33 from the atoms' shifts, to which the vibration at 209 cm⁻¹ (82% S and 14% Cd, by kinetic energy) gives −1.19.", "A plate's most nearly longitudinal thickness vibration has a coupling k² of up to 3.0%, with the plate's normal along c. Along it, the static permittivity with the cell held is 12.2, and the stiffness against stretching is 94 GPa. A shear thickness vibration's k² is up to 7.3%, with the normal along (x, y, z) = (0.00, 0.52, 0.85). Its motion is along (x, y, z) = (0.00, 0.90, −0.44), with an e of 0.39 C/m² in size and a stiffness at zero field of 18.3 GPa. The static permittivity along that normal is 11.9.", "In a film that its substrate holds in the plane, the transverse coefficient e₃₁,f, which is the charge on its faces for a stretch in the plane, is up to 0.63 C/m² in size, with the film's normal along c. With that normal, e₃₁,f is +0.63 C/m² for a stretch along (x, y, z) = (0.00, 1.00, 0.00), against +0.62 for one across that. Of the +0.63, −0.77 comes from the electrons with the atoms held, and +1.40 from the atoms' shifts, to which the vibration at 209 cm⁻¹ (82% S and 14% Cd, by kinetic energy) gives +1.27. The harvesting figure e₃₁,f²/ε is up to 3.5 GPa, with the normal along c, where the film's relative permittivity is 12.6.", "In size, the largest longitudinal d is 13.1 pC/N, along c. The largest voltage coefficient g of a plate with electrodes on its faces, which is d over the free crystal's permittivity, both along its normal, is 109 mV m/N, along c. The largest shear coefficient of any cut is 21.0 pC/N in size, with the field along a, and the shear in a plane that contains the field. The hydrostatic coefficient, which is the polarisation that an equal pressure on all sides gives, is 0.9 pC/N in size. For a field along the polar axis, in whichever sense gives the larger result, the least of the three principal strain coefficients is −7.1 pC/N."]}, "run_times": {"this_property": ["r²SCAN+rVV10 finite-difference Γ-point phonons with their ground state (12 atoms, 96 k-points): 2.8 min on 16 vCPUs (AMD EPYC).", "r²SCAN DFPT permittivity and Born charges with their ground state (12 atoms, 96 k-points, 336-point k-mesh for the density and further k-points of its own for the field's response): 2.5 min on 16 vCPUs (AMD EPYC).", "r²SCAN+rVV10 single point with Berry-phase polarisation, 7 runs (12 atoms, 7×7×7 k-mesh): 63 s to 2.1 min each on 16 vCPUs (AMD EPYC), summing to 11 min.", "Together these used 4.4 vCPU-hours."]}}